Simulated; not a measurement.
{"material": "amorphous La₅₉Al₃₁Hf₁₀ oxide", "nominal_atomic_percent": {"Al": 12.16, "Hf": 3.92, "La": 23.14, "O": 60.78}, "how_its_cells_were_made": "The learned potential PET-MAD-S 1.6 cooled 6 melts of about 101 atoms (starting temperature 3700 to 4100 K) at 82 to 91 K/ps, with its pressure corrected to DFT's, to 45% of their starting temperature, and then to 300 K in a few ps. VASP, in r²SCAN+rVV10 without spin, then relaxed each glass's atoms and volume at 0 K. Springs kept the hot anions from pairing. So fast a quench leaves more disorder than a real glass has, and the composition may really crystallise or unmix.", "cell": "Number 5 of 6. One cell's values scatter about the glass's.", "atoms_in_the_cell": {"Al": 12, "Hf": 4, "La": 24, "O": 62}, "structure": {"method": "A learned potential's quench, last relaxed in r²SCAN+rVV10 by our DFT code.", "cubic_cell_side_angstrom": 11.603, "positions_angstrom": {"Al": [[10.5, 6.9, 2.63], [8.73, 2.86, 8.64], [1.22, 11.3, 11.15], [7.79, 2.65, 0.09], [3.73, 0.2, 1.46], [8.54, 5.13, 4.78], [2.7, 8.49, 5.5], [5.49, 2.25, 8.93], [1.31, 11.37, 5.5], [3.3, 2.17, 6.89], [7.21, 2.75, 3.23], [0.89, 4.68, 3.5]], "Hf": [[4.89, 3.41, 0.53], [6.15, 7.57, 10.31], [3.4, 9.02, 11.22], [8.72, 0.04, 2.31]], "La": [[5.1, 11.59, 5.14], [8.62, 6.86, 8.03], [2.7, 5.19, 6.83], [11.08, 4.29, 6.96], [2.24, 5.81, 0.75], [5.82, 7.98, 6.28], [10.4, 1.61, 4.7], [10.89, 2.38, 0.99], [10.93, 0.13, 8.61], [9.65, 8.91, 11.45], [8.19, 10.96, 6.9], [11.07, 8.61, 5.92], [0.76, 7.59, 8.9], [6.1, 3.68, 6.23], [4.01, 10.81, 8.27], [1.81, 3.21, 9.74], [8.2, 8.7, 3.8], [9.92, 5.16, 10.8], [7.41, 5.7, 1.62], [2.59, 2.17, 3.54], [0.84, 10.15, 2.48], [4.55, 5.58, 3.75], [4.82, 8.96, 2.54], [6.75, 11.08, 10.7]], "O": [[4.85, 9.21, 9.76], [4.08, 3.31, 8.34], [8.09, 9.84, 1.68], [1.04, 4.83, 5.21], [4.98, 5.13, 1.5], [3.92, 9.36, 6.37], [9.63, 6.93, 1.1], [9.62, 3.83, 5.18], [6.3, 1.9, 4.45], [0.27, 3.06, 3.07], [8.54, 8.72, 6.24], [4.92, 7.75, 0.35], [6.68, 3.07, 1.58], [6.2, 2.91, 10.67], [0.54, 1.18, 10.46], [0.42, 4.2, 11.53], [2.61, 8.87, 1.51], [1.82, 7.49, 6.64], [2.73, 0.52, 6.2], [2.36, 10.45, 10.08], [10.69, 6.65, 6.98], [0.96, 0.59, 4.0], [8.76, 11.16, 9.13], [3.69, 3.19, 5.43], [4.69, 10.62, 0.62], [9.27, 4.56, 8.53], [1.51, 9.68, 4.94], [11.23, 9.45, 8.05], [4.93, 1.37, 7.15], [2.57, 4.51, 2.85], [9.2, 6.32, 3.68], [0.36, 6.0, 2.5], [9.03, 2.59, 10.35], [0.05, 10.07, 11.57], [1.65, 2.75, 7.4], [3.58, 7.66, 4.21], [6.34, 7.19, 3.2], [1.09, 5.2, 8.69], [10.28, 7.27, 9.9], [4.02, 1.93, 1.53], [3.77, 11.37, 3.18], [3.32, 4.14, 11.17], [2.33, 7.43, 10.66], [7.68, 5.73, 6.17], [8.77, 1.99, 3.03], [9.81, 1.98, 7.52], [11.33, 11.48, 6.24], [8.86, 11.15, 4.31], [5.1, 0.71, 9.7], [10.74, 8.55, 3.24], [6.18, 9.71, 4.39], [2.01, 0.19, 1.04], [7.13, 4.4, 3.9], [8.97, 3.87, 0.91], [6.18, 10.38, 7.25], [4.82, 5.73, 6.08], [7.43, 6.13, 10.92], [10.6, 0.18, 1.97], [7.56, 8.9, 10.4], [7.06, 2.65, 8.13], [6.24, 7.13, 8.38], [7.95, 0.92, 0.6]]}}, "density": {"method": "The volume that VASP's r²SCAN+rVV10 gave after the learned potential's quench.", "known_error": "It was 4% from the measured density (root mean square) in 45 oxide glasses and dense films.", "g_per_cm3": 5.7}, "thermal_conductivity": {"method": "Calculated by the harmonic theory of Allen and Feldman, in r²SCAN+rVV10 without spin, by our plane-wave PAW DFT code. That relaxed the cell's atoms again at its volume, to 0.003 eV/Å, and found its force constants by perturbation theory, at 500 eV and Γ. They were interpolated to 4×4×4 wavevectors, with the long-ranged forces of the Born charges. A mode's diffusivity sums its couplings to the others by the heat flux, and we gave that sum's delta function a Gaussian's standard deviation of 0.94 meV, which is four spacings of the lower half of the modes. The modes have Bose–Einstein statistics, and the structure is frozen at every temperature. Anharmonicity, the long free paths of sound waves, any electrons' heat and a film's interfaces are left out.", "known_error": "It usually reads low, and it failed its check on films. For about 55 bulk oxide glasses at room temperature, it gave a median 0.8 of the measured value, and 0.65 to 1.1 for eight in ten. About a quarter of those were measured as diffusivities, which we multiplied by our own heat capacities. For 19 oxide and nitride films the median was 0.8 too, but that range was 0.5 to 1.6, and it predicted the changes between one laboratory's films no better than assuming none. In–Zn and In–Ga–Zn oxides read 0.45 to 0.75, and no oxide of Hf or Zr could be checked. Other temperatures are nearly unchecked, and the cold values can be much lower still, as Si₃N₄'s was at 100 K.", "cautions": ["Some of these results are doubtful; see the notes after them."], "at_300_k_w_per_m_k": 0.732, "along_x_y_and_z_at_300_k_w_per_m_k": [0.748, 0.701, 0.746], "by_temperature_w_per_m_k": {"100 K": 0.405, "150 K": 0.538, "200 K": 0.629, "250 K": 0.69, "300 K": 0.732, "400 K": 0.782, "500 K": 0.809, "600 K": 0.825}, "notes_on_the_results": {"cautions": ["In this cell, some interpolated modes away from Γ are imaginary, and are left out."]}}, "dielectric_response": {"method": "Perturbation theory in r²SCAN+rVV10 by our DFT code, on a shifted 2×2×2 mesh, with the ions' part from the harmonic modes at Γ. One soft mode can dominate that part in a cell.", "known_error": "These weren't themselves checked against measurements. In 356 oxide cells both constants were a median 2% above those of a method in VASP, whose static constant erred by about 25% against measured oxides. That one was 1.6 to 1.8 times too high for five of nine films with much La or Zr, and only 0.4 to 0.6 of the four highest measured constants, those of Nb₂O₅, SrTa₂O₆, LaLuO₃ and a bismuth borate.", "electronic_dielectric_constant": 3.8, "static_dielectric_constant": 24.1, "mean_born_charges_e": {"Al": 2.71, "Hf": 4.4, "La": 4.03, "O": -2.37}}, "run_times": ["r²SCAN+rVV10 relaxation, perturbation theory with a field and Allen–Feldman sums in our DFT code (102 atoms): 797 s on 16 vCPUs (AMD EPYC)."]}